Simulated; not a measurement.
{"formula": "YbSc2Bi", "space_group": "Cmcm", "property": "electric field gradients and quadrupole couplings", "method": {"name": "r²SCAN+rVV10", "program": "dft", "known_error": "In our tests on 74 crystals, none a known magnet or with a U, 83 quadrupole couplings lay typically 10% from the measured ones, but small ones can be far off, and in four salts with nearly degenerate d orbitals Fe's Mössbauer splittings were mostly 1.6 to 3 times too large."}, "notes": ["The gradients are for atoms at rest. Vzz is the tensor's principal value of largest size. A coupling is the size of eQVzz/h, for the isotope's tabulated quadrupole moment Q (Stone, IAEA, INDC(NDS)-0833, 2021, and for Bi arXiv:2503.19488). A site's number counts its element's sites in the structure's order. The gradients are calculated with harder PAW data than usual, which can change the gradients at elements other than Bi by about a tenth.", "Spin–orbit coupling is left out, which can move the gradients at and beside Yb and Bi. In our tests it moved some heavy elements' by next to nothing, and Bi's in Bi₂Se₃ by over half.", "The gradients are those of the magnetic state, whose order, uneven filling of the orbitals or slight distortion can give a site a gradient or an asymmetry that the structure's symmetry forbids. Where it makes a site's atoms differ, the largest is given. An NQR line leaves out the hyperfine field of that order, which would split it.", "The remaining notes are on the crystal's structure and ground state.", "r²SCAN binds trivalent Yb too weakly, by about 0.6 eV for each Yb atom beyond its usual error, and divalent YbCl₂ by 0.4, in our tests against measurement.", "r²SCAN+rVV10 can give a metal moments that are too large, or that the real one lacks, and can choose the wrong order."], "caution": "Some of these results are doubtful; see the notes after them.", "structure": {"cell": {"a": 4.44, "b": 21.235, "c": 4.571}, "sites": [["Yb", "4c", 0, 0.1875, 0.25], ["Sc", "4c", 0, 0.5579, 0.25], ["Sc", "4c", 0, 0.9484, 0.25], ["Bi", "4c", 0, 0.3394, 0.25]], "relaxed_in": "r²SCAN+rVV10", "starting_structure": "a guess, made by putting other elements into another crystal's structure, and relaxing or resizing it with learned potentials"}, "values": {"sites": {"Yb": {"Vzz_1e21_V_per_m2": null}, "Sc1": {"Vzz_1e21_V_per_m2": 0.86, "asymmetry": 0.78, "isotope": "45Sc", "quadrupole_coupling_size_MHz": 4.57, "highest_NQR_line_MHz": 0.916}, "Sc2": {"Vzz_1e21_V_per_m2": 1.16, "asymmetry": 0.62, "isotope": "45Sc", "quadrupole_coupling_size_MHz": 6.18, "highest_NQR_line_MHz": 1.27}, "Bi": {"Vzz_1e21_V_per_m2": 4.09, "asymmetry": 0.07, "Vzz_axis": "along b (towards a neighbouring Yb)", "isotope": "209Bi", "quadrupole_coupling_size_MHz": 41.7, "highest_NQR_line_MHz": 6.95}}}, "ground_state": {"method": "r²SCAN+rVV10", "program": "dft", "energy_above_hull_meV_per_atom": 0, "magnetic_order": "antiferromagnetic", "kind_of_order_is_decided_in_this_method": false}, "notes_on_the_results": {"notes": ["In 10²¹ V/m², Vzz comes out as −6.27 (asymmetry 0.04) at Yb. That isn't given as a value, since the f shell may be partly filled, and this calculation can't be relied on for which of its orbitals are filled.", "By Löwdin's projections, Bi's p orbital along the axis of Vzz holds 1.32 electrons, and the two across it 1.31 each on average. These counts move charge from anions to cations, so they compare only between sites with like neighbours, and to about 0.03 electron. In our tests an imbalance of under 0.2 electron followed the gradient poorly.", "At Sc1 and Sc2, a coarser mesh of k-points may change the gradient by up to a quarter, or by 0.04 × 10²¹ V/m² where it is small.", "The remaining notes are on the crystal's structure and ground state.", "The magnetic order is undecided, since the lowest states are too close to rank with confidence.", "r²SCAN puts ytterbium's filled 4f states too high, which often closes a gap. In that functional the crystal's electrons nearly fill whole bands, so the real one may well be a semiconductor.", "Spin–orbit coupling takes the ground state's density of states at the Fermi level from 0.64 to 2.56 per eV per atom. So large a change may come from a sharp peak, and is then unreliable."]}, "run_times": {"this_property": ["r²SCAN+rVV10 single point with electric field gradients (16 atoms, 420 k-points, spin-polarised, 800 eV cutoff): 16 min on 32 vCPUs (Intel Xeon).", "r²SCAN+rVV10 single point with electric field gradients (16 atoms, 210 k-points, spin-polarised, 800 eV cutoff): 18 min on 16 vCPUs (Intel Xeon).", "r²SCAN+rVV10 single point (16 atoms, 216 k-points, spin-polarised): 8.7 min on 16 vCPUs (Intel Xeon).", "Together these used 16 vCPU-hours."]}}